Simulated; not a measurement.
{"formula": "Ga2PaBr6", "space_group": "R-3", "property": "orbital make-up of the electronic states", "method": {"name": "r²SCAN+rVV10, with Löwdin's projections of the states", "program": "our DFT code", "known_error": "In our tests on 61 crystals, our DFT code and VASP agreed within 0.05 eV on a centre and 1 point on a share nine times in ten, but another choice of orbitals often changes a share by 10 to 60% of itself, and typically moves a centre by 0.1 eV, or by 0.3 for an early metal's d and 0.7 for a metal's p."}, "notes": ["Our DFT code projects the states on free atoms' orbitals, made orthogonal by Löwdin's method, and our own script averages over energy, so counts and shares are approximate.", "A shell's centre is the mean energy of the middle 80% of its filled states, over all its element's atoms, and its marks are the means around their 10% and 90% points. Its count includes its share of the bonds, so a formally empty shell has one too.", "Energies are from the valence-band top, and states are counted down to −12 eV, or −17 for Ga 4s, Ga 4p, Pa 6d and Br 4p. A shell may have gaps between its marks, so its centre is a mean and needn't be a level. Weight in a distant band can pull a mark far out, and the centre too.", "In reality the 5f states of Pa are much changed by spin–orbit coupling and by correlation, which are left out, so their figures are only a rough guide.", "The shares of the highest filled and the lowest empty state are means over any states that are degenerate with them. Those within 0.3 eV can differ, since a flatter band nearby can outweigh that state.", "The rest of the states lies in shells that aren't named, such as most elements' outer s, or in no orbital, as between the atoms. Most metals' empty p shells aren't projected on, so their neighbours' counts and shares take in part of that weight.", "The d shell of Pa is wide enough to take in part of the neighbours' states, so its weight in the filled states can be too high.", "These states are calculated without spin–orbit coupling, which would split Br 4p.", "The remaining notes are on the crystal's structure and ground state.", "Few compounds of Pa have been made, so a missing competing phase is likelier than usual.", "A partly filled 5f shell has several states in r²SCAN, and a calculation can end in one that is up to 0.1 eV per atom above the lowest, with another gap and another ranking of the magnetic orders.", "r²SCAN puts the filled 5f levels of protactinium too high and the empty ones too low, so the real gap may be much wider than r²SCAN's, as it was by 1.5 to 2 eV in our tests of three dioxides.", "With spin–orbit coupling a gap in r²SCAN+rVV10 is usually too narrow, so it needn't be nearer the real one than the gap without.", "r²SCAN+rVV10 can choose the wrong magnetic order, or give one to a crystal that really has none."], "caution": "The crystal's structure or ground state is in some doubt; see the notes after the results.", "structure": {"cell": {"a": 7.489, "c": 19.039}, "sites": [["Ga", "6c", 0, 0, 0.2081], ["Pa", "3a", 0, 0, 0], ["Br", "18f", 0.0035, 0.4103, 0.7542]], "relaxed_in": "r²SCAN+rVV10", "starting_structure": "a calculated one from the Alexandria database"}, "values": {"filled_shells": {"Ga 4s": {"electrons_per_atom": 2.0, "centre_eV": -4.44, "lower_mark_eV": -6.1, "upper_mark_eV": -1.9}, "Ga 4p": {"electrons_per_atom": 0.8, "centre_eV": null, "lower_mark_eV": null, "upper_mark_eV": -3.0}, "Pa 6d": {"electrons_per_atom": 2.3, "centre_eV": null, "lower_mark_eV": null, "upper_mark_eV": -3.2}, "Pa 5f": {"electrons_per_atom": 1.8, "centre_eV": -1.33, "lower_mark_eV": -3.5, "upper_mark_eV": 0.0}, "Br 4p": {"electrons_per_atom": 5.2, "centre_eV": -3.52, "lower_mark_eV": -4.9, "upper_mark_eV": -2.5}}, "shares_within_0.3_eV_of_the_valence_band_top_percent": {"Pa 5f": 99, "Ga 4p": 1}, "shares_within_0.3_eV_of_the_conduction_band_bottom_percent": {"Pa 5f": 84, "Br 4p": 11, "Ga 4p": 2, "the rest": 2}, "shares_of_the_highest_filled_state_percent": {"Pa 5f": 99, "Ga 4s": 1}, "shares_of_the_lowest_empty_state_percent": {"Pa 5f": 85, "Br 4p": 9, "Ga 4p": 3, "the rest": 3}, "other_spins_edge_below_the_valence_band_top_eV": 1.67, "other_spins_edge_above_the_conduction_band_bottom_eV": 0.44, "top_and_bottom_have_opposite_spins": false}, "ground_state": {"method": "r²SCAN+rVV10", "program": "our DFT code", "energy_above_hull_meV_per_atom": 78, "magnetic_order": "ferromagnetic", "kind_of_order_is_decided_in_this_method": false}, "notes_on_the_results": {"notes": ["Part of Ga 4p lies far down, among the s bands, which pull its lower mark down to −15.6 eV, and can pull its centre too, which comes out at −5.24 eV, so neither is given as a value.", "Part of Pa 6d lies far down, among the s bands, which pull its lower mark down to −15.8 eV, and can pull its centre too, which comes out at −5.91 eV, so neither is given as a value.", "The remaining notes are on the crystal's structure and ground state.", "The ground state's moments on protactinium are the spins alone, without the orbital moments that spin–orbit coupling brings. The real moments on protactinium, and their order, may be quite different, or they may vanish.", "The magnetic order is undecided, since the lowest states are too close to rank with confidence. The spins lie 7.5 Å or more apart and hardly couple, so they would be paramagnetic at all but the lowest temperatures.", "The gap depends on the order: in r²SCAN+rVV10 and on the same k-points, another state, with opposed spins and no net moment, has a gap that is 0.08 eV wider."]}, "run_times": {"this_property": ["Our DFT code, r²SCAN+rVV10 single point with density of states (9 atoms, 4×4×4 k-mesh, 9×9×9 k-mesh for the density of states, spin-polarised): 61 s on 16 vCPUs (Intel Xeon)."]}}